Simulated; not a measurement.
{"material": "amorphous SiO₂ on 4H-SiC", "family": "amorphous insulators on GaN and silicon carbide", "design": {"channel": "4H-SiC", "host": "Si", "guest": null, "share": 0.5, "nitrogen": 0}, "what": "one periodic stack of amorphous SiO₂ and 4H-SiC(0001), with two interfaces", "formula": "C120H24O84Si156", "method": "Quenched from the melt with the learned potential PET-MAD, and partly relaxed in r²SCAN with the channel's inner planes held. The barriers use this stack's line-up, HSE06 edges for the channel, and dielectric-dependent PBE0 edges for the vibrating glass. The channel is two mirrored halves, whose backs are capped with hydrogen and face each other across a gap.", "check_against_measurements": {"summary": "Barriers for holes were compared with 18 photoemission values from three groups, mostly of simple oxides on GaN. A change of insulator within one group's values was 0.63 eV off, against 1.03 eV for predicting no change, but among the metal oxides alone it was hardly better than predicting no change. Barriers for electrons failed the same check (1.6 eV off, no better than no change), and oxynitrides, the interface's own dipole and the other properties are unchecked.", "properties": {"barrier for holes": {"bar": "missed, with an error in a change of 0.63 eV, where 0.5 was allowed and predicting no change gives 1.03", "least_change_taken_as_resolved": "0.65 eV"}}, "failed": {"barrier for electrons": "an error in a change of 1.63 eV, against a bar of 0.50 and 1.60 for predicting no change"}}, "caveats": ["The hybrid's gaps of these glasses can miss those of real films by about 2 eV either way. Silica's is 9.9 eV against a measured 8.9 (Afanas'ev and Stesmans, 2000), and MgO's barriers on GaN are 2.3 eV for holes and 0.1 for electrons, against a measured 1.2 and 2.8 (Supardan and colleagues, 2019)."], "caution": "Some of these results are doubtful; see the notes after them.", "against_photoemission": "In this design's mean, the insulator's conduction edge over the channel's valence edge is 0.31 eV above one group's measured value, and the barrier for holes is 0.62 eV above one group's measured value.", "quench_ps": 13.8, "barriers_ev": {"electrons": 3.116, "holes": 3.577}, "r2scan_gap_at_one_k_point_ev": 3.104, "largest_force_left_ev_angstrom": 0.038, "structure_from_learned_potential": {"lattice_angstrom": [[9.228, 5.328, 0.0], [-9.228, 5.328, 0.0], [0.0, 0.0, 46.311]], "sites_fractional": [["Si", 0.9978, 0.5082, 0.5962], ["Si", 0.163, 0.8375, 0.5914], ["Si", 0.9966, 0.0033, 0.5895], ["Si", 0.1706, 0.3378, 0.5912], ["Si", 0.3343, 0.6716, 0.5908], ["Si", 0.3246, 0.1633, 0.5907], ["Si", 0.4988, 0.5048, 0.5898], ["Si", 0.6668, 0.8421, 0.5918], ["Si", 0.5024, 0.0032, 0.5926], ["Si", 0.6528, 0.3317, 0.5929], ["Si", 0.8277, 0.6732, 0.5919], ["Si", 0.8327, 0.1723, 0.5915], ["C", 0.1631, 0.6693, 0.5797], ["C", 0.334, 0.0008, 0.5786], ["C", 0.1637, 0.1691, 0.5767], ["C", 0.3331, 0.5049, 0.5772], ["C", 0.4999, 0.838, 0.5777], ["C", 0.4918, 0.3331, 0.5775], ["C", 0.6643, 0.6736, 0.5777], ["C", 0.8322, 0.0056, 0.5774], ["C", 0.6648, 0.1718, 0.5785], ["C", 0.8277, 0.5013, 0.5812], ["C", 0.9965, 0.8347, 0.5773], ["C", 0.0012, 0.3414, 0.5807], ["Si", 0.1653, 0.6667, 0.538], ["Si", 0.3339, 0.9999, 0.5375], ["Si", 0.1664, 0.1673, 0.5367], ["Si", 0.3334, 0.5007, 0.5369], ["Si", 0.5002, 0.8343, 0.5373], ["Si", 0.4984, 0.3327, 0.5371], ["Si", 0.6665, 0.6685, 0.5372], ["Si", 0.833, 0.0008, 0.537], ["Si", 0.666, 0.1676, 0.5376], ["Si", 0.8326, 0.4999, 0.5386], ["Si", 0.9992, 0.8331, 0.537], ["Si", 0.0001, 0.3354, 0.5383], ["C", 0.1667, 0.5, 0.5239], ["C", 0.3333, 0.8333, 0.5239], ["C", 0.1667, 1.0, 0.5239], ["C", 0.3333, 0.3333, 0.5239], ["C", 0.5, 0.6667, 0.5239], ["C", 0.5, 0.1667, 0.5239], ["C", 0.6667, 0.5, 0.5239], ["C", 0.8333, 0.8333, 0.5239], ["C", 0.6667, 1.0, 0.5239], ["C", 0.8333, 0.3333, 0.5239], ["C", 0.0, 0.6667, 0.5239], ["C", 0.0, 0.1667, 0.5239], ["Si", 0.1667, 0.5, 0.483], ["Si", 0.3333, 0.8333, 0.483], ["Si", 0.1667, 1.0, 0.483], ["Si", 0.3333, 0.3333, 0.483], ["Si", 0.5, 0.6667, 0.483], ["Si", 0.5, 0.1667, 0.483], ["Si", 0.6667, 0.5, 0.483], ["Si", 0.8333, 0.8333, 0.483], ["Si", 0.6667, 1.0, 0.483], ["Si", 0.8333, 0.3333, 0.483], ["Si", 0.0, 0.6667, 0.483], ["Si", 0.0, 0.1667, 0.483], ["C", 0.1667, 0.6667, 0.4694], ["C", 0.3333, 0.0, 0.4694], ["C", 0.1667, 0.1667, 0.4694], ["C", 0.3333, 0.5, 0.4694], ["C", 0.5, 0.8333, 0.4694], ["C", 0.5, 0.3333, 0.4694], ["C", 0.6667, 0.6667, 0.4694], ["C", 0.8333, 0.0, 0.4694], ["C", 0.6667, 0.1667, 0.4694], ["C", 0.8333, 0.5, 0.4694], ["C", 0.0, 0.8333, 0.4694], ["C", 0.0, 0.3333, 0.4694], ["Si", 0.1667, 0.6667, 0.4286], ["Si", 0.3333, 0.0, 0.4286], ["Si", 0.1667, 0.1667, 0.4286], ["Si", 0.3333, 0.5, 0.4286], ["Si", 0.5, 0.8333, 0.4286], ["Si", 0.5, 0.3333, 0.4286], ["Si", 0.6667, 0.6667, 0.4286], ["Si", 0.8333, 0.0, 0.4286], ["Si", 0.6667, 0.1667, 0.4286], ["Si", 0.8333, 0.5, 0.4286], ["Si", 0.0, 0.8333, 0.4286], ["Si", 0.0, 0.3333, 0.4286], ["C", 1.0, 0.5, 0.4152], ["C", 0.1667, 0.8333, 0.4152], ["C", 0.0, 0.0, 0.4152], ["C", 0.1667, 0.3333, 0.4152], ["C", 0.3333, 0.6667, 0.4152], ["C", 0.3333, 0.1667, 0.4152], ["C", 0.5, 0.5, 0.4152], ["C", 0.6667, 0.8333, 0.4152], ["C", 0.5, 1.0, 0.4152], ["C", 0.6667, 0.3333, 0.4152], ["C", 0.8333, 0.6667, 0.4152], ["C", 0.8333, 0.1667, 0.4152], ["Si", 1.0, 0.5, 0.3743], ["Si", 0.1667, 0.8333, 0.3743], ["Si", 0.0, 0.0, 0.3743], ["Si", 0.1667, 0.3333, 0.3743], ["Si", 0.3333, 0.6667, 0.3743], ["Si", 0.3333, 0.1667, 0.3743], ["Si", 0.5, 0.5, 0.3743], ["Si", 0.6667, 0.8333, 0.3743], ["Si", 0.5, 1.0, 0.3743], ["Si", 0.6667, 0.3333, 0.3743], ["Si", 0.8333, 0.6667, 0.3743], ["Si", 0.8333, 0.1667, 0.3743], ["C", 0.1667, 0.6667, 0.3607], ["C", 0.3333, 0.0, 0.3607], ["C", 0.1667, 0.1667, 0.3607], ["C", 0.3333, 0.5, 0.3607], ["C", 0.5, 0.8333, 0.3607], ["C", 0.5, 0.3333, 0.3607], ["C", 0.6667, 0.6667, 0.3607], ["C", 0.8333, 0.0, 0.3607], ["C", 0.6667, 0.1667, 0.3607], ["C", 0.8333, 0.5, 0.3607], ["C", 0.0, 0.8333, 0.3607], ["C", 0.0, 0.3333, 0.3607], ["H", 0.1667, 0.6667, 0.3375], ["H", 0.3333, 0.0, 0.3375], ["H", 0.1667, 0.1667, 0.3375], ["H", 0.3333, 0.5, 0.3375], ["H", 0.5, 0.8333, 0.3375], ["H", 0.5, 0.3333, 0.3375], ["H", 0.6667, 0.6667, 0.3375], ["H", 0.8333, 0.0, 0.3375], ["H", 0.6667, 0.1667, 0.3375], ["H", 0.8333, 0.5, 0.3375], ["H", 0.0, 0.8333, 0.3375], ["H", 0.0, 0.3333, 0.3375], ["Si", 0.0107, 0.4971, 0.9968], ["Si", 0.1681, 0.8383, 0.9981], ["Si", 0.0058, 0.0014, 0.0005], ["Si", 0.1734, 0.3348, 0.0006], ["Si", 0.3402, 0.67, 0.0009], ["Si", 0.3412, 0.1739, 0.0009], ["Si", 0.5138, 0.5044, 0.999], ["Si", 0.6677, 0.8346, 0.0013], ["Si", 0.5027, 0.9991, 0.0015], ["Si", 0.6719, 0.3293, 0.0007], ["Si", 0.8382, 0.6669, 0.0006], ["Si", 0.8356, 0.163, 0.0003], ["C", 0.1698, 0.6689, 0.0114], ["C", 0.3357, 0.0021, 0.0129], ["C", 0.1715, 0.1686, 0.014], ["C", 0.3421, 0.5023, 0.0127], ["C", 0.5025, 0.8342, 0.0156], ["C", 0.5086, 0.3374, 0.014], ["C", 0.6729, 0.6698, 0.0139], ["C", 0.8377, 0.9991, 0.0136], ["C", 0.6702, 0.1641, 0.0144], ["C", 0.8417, 0.4989, 0.0118], ["C", 0.0034, 0.8338, 0.0137], ["C", 0.0038, 0.3322, 0.0131], ["Si", 0.1665, 0.667, 0.0535], ["Si", 0.3332, 0.9999, 0.0542], ["Si", 0.1673, 0.167, 0.0546], ["Si", 0.3354, 0.5006, 0.0541], ["Si", 0.5002, 0.8333, 0.0553], ["Si", 0.5015, 0.3344, 0.0545], ["Si", 0.6674, 0.6671, 0.0546], ["Si", 0.8341, 0.9998, 0.0545], ["Si", 0.6672, 0.1661, 0.0548], ["Si", 0.8355, 0.4997, 0.0537], ["Si", 0.0006, 0.8333, 0.0544], ["Si", 0.0003, 0.3335, 0.0541], ["C", 0.1667, 0.5, 0.0678], ["C", 0.3333, 0.8333, 0.0678], ["C", 0.1667, 1.0, 0.0678], ["C", 0.3333, 0.3333, 0.0678], ["C", 0.5, 0.6667, 0.0678], ["C", 0.5, 0.1667, 0.0678], ["C", 0.6667, 0.5, 0.0678], ["C", 0.8333, 0.8333, 0.0678], ["C", 0.6667, 1.0, 0.0678], ["C", 0.8333, 0.3333, 0.0678], ["C", 0.0, 0.6667, 0.0678], ["C", 0.0, 0.1667, 0.0678], ["Si", 0.1667, 0.5, 0.1087], ["Si", 0.3333, 0.8333, 0.1087], ["Si", 0.1667, 1.0, 0.1087], ["Si", 0.3333, 0.3333, 0.1087], ["Si", 0.5, 0.6667, 0.1087], ["Si", 0.5, 0.1667, 0.1087], ["Si", 0.6667, 0.5, 0.1087], ["Si", 0.8333, 0.8333, 0.1087], ["Si", 0.6667, 1.0, 0.1087], ["Si", 0.8333, 0.3333, 0.1087], ["Si", 0.0, 0.6667, 0.1087], ["Si", 0.0, 0.1667, 0.1087], ["C", 0.1667, 0.6667, 0.1224], ["C", 0.3333, 0.0, 0.1224], ["C", 0.1667, 0.1667, 0.1224], ["C", 0.3333, 0.5, 0.1224], ["C", 0.5, 0.8333, 0.1224], ["C", 0.5, 0.3333, 0.1224], ["C", 0.6667, 0.6667, 0.1224], ["C", 0.8333, 0.0, 0.1224], ["C", 0.6667, 0.1667, 0.1224], ["C", 0.8333, 0.5, 0.1224], ["C", 0.0, 0.8333, 0.1224], ["C", 0.0, 0.3333, 0.1224], ["Si", 0.1667, 0.6667, 0.1631], ["Si", 0.3333, 0.0, 0.1631], ["Si", 0.1667, 0.1667, 0.1631], ["Si", 0.3333, 0.5, 0.1631], ["Si", 0.5, 0.8333, 0.1631], ["Si", 0.5, 0.3333, 0.1631], ["Si", 0.6667, 0.6667, 0.1631], ["Si", 0.8333, 0.0, 0.1631], ["Si", 0.6667, 0.1667, 0.1631], ["Si", 0.8333, 0.5, 0.1631], ["Si", 0.0, 0.8333, 0.1631], ["Si", 0.0, 0.3333, 0.1631], ["C", 1.0, 0.5, 0.1766], ["C", 0.1667, 0.8333, 0.1766], ["C", 0.0, 0.0, 0.1766], ["C", 0.1667, 0.3333, 0.1766], ["C", 0.3333, 0.6667, 0.1766], ["C", 0.3333, 0.1667, 0.1766], ["C", 0.5, 0.5, 0.1766], ["C", 0.6667, 0.8333, 0.1766], ["C", 0.5, 1.0, 0.1766], ["C", 0.6667, 0.3333, 0.1766], ["C", 0.8333, 0.6667, 0.1766], ["C", 0.8333, 0.1667, 0.1766], ["Si", 1.0, 0.5, 0.2175], ["Si", 0.1667, 0.8333, 0.2175], ["Si", 0.0, 0.0, 0.2175], ["Si", 0.1667, 0.3333, 0.2175], ["Si", 0.3333, 0.6667, 0.2175], ["Si", 0.3333, 0.1667, 0.2175], ["Si", 0.5, 0.5, 0.2175], ["Si", 0.6667, 0.8333, 0.2175], ["Si", 0.5, 1.0, 0.2175], ["Si", 0.6667, 0.3333, 0.2175], ["Si", 0.8333, 0.6667, 0.2175], ["Si", 0.8333, 0.1667, 0.2175], ["C", 0.1667, 0.6667, 0.2311], ["C", 0.3333, 0.0, 0.2311], ["C", 0.1667, 0.1667, 0.2311], ["C", 0.3333, 0.5, 0.2311], ["C", 0.5, 0.8333, 0.2311], ["C", 0.5, 0.3333, 0.2311], ["C", 0.6667, 0.6667, 0.2311], ["C", 0.8333, 0.0, 0.2311], ["C", 0.6667, 0.1667, 0.2311], ["C", 0.8333, 0.5, 0.2311], ["C", 0.0, 0.8333, 0.2311], ["C", 0.0, 0.3333, 0.2311], ["H", 0.1667, 0.6667, 0.2542], ["H", 0.3333, 0.0, 0.2542], ["H", 0.1667, 0.1667, 0.2542], ["H", 0.3333, 0.5, 0.2542], ["H", 0.5, 0.8333, 0.2542], ["H", 0.5, 0.3333, 0.2542], ["H", 0.6667, 0.6667, 0.2542], ["H", 0.8333, 0.0, 0.2542], ["H", 0.6667, 0.1667, 0.2542], ["H", 0.8333, 0.5, 0.2542], ["H", 0.0, 0.8333, 0.2542], ["H", 0.0, 0.3333, 0.2542], ["O", 0.3515, 0.1962, 0.9665], ["Si", 0.499, 0.8361, 0.953], ["O", 0.2308, 0.9627, 0.7524], ["O", 0.209, 0.7103, 0.6684], ["O", 0.2924, 0.1328, 0.6257], ["O", 0.7747, 0.6527, 0.7861], ["O", 0.0773, 0.2335, 0.7692], ["O", 0.642, 0.8354, 0.9663], ["O", 0.6057, 0.0975, 0.8262], ["O", 0.6869, 0.7809, 0.8218], ["O", 0.1003, 0.0286, 0.7956], ["O", 0.3703, 0.3542, 0.9202], ["Si", 0.0032, 0.4708, 0.8154], ["Si", 0.6597, 0.2971, 0.9314], ["O", 0.9707, 0.8513, 0.9185], ["O", 0.8267, 0.8516, 0.8729], ["O", 0.2324, 0.4956, 0.9164], ["O", 0.7402, 0.2145, 0.9187], ["Si", 0.1441, 0.9952, 0.6393], ["Si", 0.4652, 0.9803, 0.8069], ["O", 0.2884, 0.4699, 0.7493], ["Si", 0.3299, 0.6681, 0.6599], ["O", 0.6047, 0.316, 0.6275], ["Si", 0.7602, 0.0286, 0.7079], ["O", 0.8281, 0.1473, 0.9655], ["O", 0.9499, 0.6968, 0.6707], ["Si", 0.4683, 0.7671, 0.8882], ["Si", 0.1844, 0.1995, 0.788], ["Si", 0.5388, 0.4004, 0.6467], ["O", 0.0031, 0.4013, 0.7397], ["O", 0.9172, 0.0407, 0.706], ["O", 0.8879, 0.5013, 0.7992], ["Si", 0.9179, 0.4759, 0.7243], ["O", 0.9835, 0.4993, 0.6919], ["O", 0.3447, 0.6748, 0.6253], ["O", 0.9013, 0.3201, 0.8327], ["O", 0.803, 0.1576, 0.7872], ["O", 0.3182, 0.737, 0.8735], ["O", 0.8121, 0.6879, 0.6264], ["Si", 0.7813, 0.1583, 0.822], ["O", 0.8329, 0.6632, 0.9653], ["O", 0.5507, 0.4424, 0.7472], ["O", 0.1158, 0.9944, 0.6733], ["O", 0.5964, 0.8713, 0.8668], ["Si", 0.7911, 0.6631, 0.661], ["O", 0.7434, 0.3888, 0.7186], ["O", 0.5304, 0.9856, 0.7746], ["O", 0.2138, 0.0625, 0.9221], ["O", 0.2796, 0.5074, 0.671], ["O", 0.1144, 0.4725, 0.7912], ["Si", 0.3579, 0.2067, 0.9317], ["Si", 0.1825, 0.9403, 0.7866], ["O", 0.1808, 0.3449, 0.9655], ["Si", 0.2838, 0.684, 0.8401], ["O", 0.1881, 0.1398, 0.7197], ["O", 0.5324, 0.641, 0.7745], ["Si", 0.3432, 0.4568, 0.8988], ["Si", 0.7346, 0.8859, 0.8495], ["O", 0.7089, 0.0472, 0.6756], ["O", 0.0007, 0.5287, 0.6321], ["O", 0.0081, 0.0019, 0.6247], ["Si", 0.25, 0.3555, 0.6585], ["Si", 0.9149, 0.6367, 0.7795], ["O", 0.321, 0.226, 0.7679], ["Si", 0.5899, 0.7384, 0.6957], ["O", 0.6708, 0.3081, 0.9662], ["Si", 0.6312, 0.6401, 0.8014], ["O", 0.51, 0.5046, 0.6248], ["Si", 0.6788, 0.1295, 0.7639], ["Si", 0.679, 0.0166, 0.6415], ["O", 0.4729, 0.6183, 0.8916], ["Si", 0.0774, 0.097, 0.6937], ["Si", 0.0912, 0.9396, 0.9426], ["O", 0.4995, 0.5945, 0.7142], ["O", 0.0187, 0.0037, 0.9653], ["O", 0.8167, 0.1583, 0.6266], ["O", 0.7097, 0.4658, 0.9233], ["O", 0.496, 0.1992, 0.9202], ["O", 0.3875, 0.3293, 0.6647], ["O", 0.4926, 0.8461, 0.9189], ["O", 0.486, 0.7675, 0.6743], ["O", 0.5294, 0.0061, 0.6281], ["O", 0.155, 0.8561, 0.9627], ["Si", 0.1146, 0.408, 0.9416], ["O", 0.2478, 0.3029, 0.8155], ["O", 0.3384, 0.5722, 0.8327], ["Si", 0.302, 0.1261, 0.7398], ["O", 0.3585, 0.6895, 0.9655], ["O", 0.3854, 0.8179, 0.8193], ["O", 0.1516, 0.8551, 0.6267], ["O", 0.671, 0.4964, 0.6682], ["O", 0.4574, 0.1891, 0.724], ["O", 0.0656, 0.7725, 0.791], ["Si", 0.829, 0.8568, 0.9079], ["Si", 0.6957, 0.5859, 0.9429], ["O", 0.1091, 0.602, 0.8369], ["O", 0.7282, 0.7534, 0.6775], ["O", 0.3307, 0.0112, 0.8056], ["O", 0.1964, 0.3424, 0.6255], ["O", 0.038, 0.4839, 0.9612], ["O", 0.0012, 0.2722, 0.9225], ["O", 0.9388, 0.6089, 0.7456], ["O", 0.5505, 0.516, 0.964], ["O", 0.7393, 0.1264, 0.7319], ["O", 0.6441, 0.2619, 0.766], ["Si", 0.3633, 0.4366, 0.8346], ["O", 0.11, 0.2366, 0.6752], ["Si", 0.8401, 0.1494, 0.9306], ["Si", 0.4636, 0.533, 0.747], ["Si", 0.5999, 0.3269, 0.7386], ["O", 0.5002, 0.9792, 0.9662], ["O", 0.7003, 0.7084, 0.922], ["O", 0.5281, 0.4973, 0.8218], ["O", 0.3191, 0.3763, 0.8676], ["Si", 0.1216, 0.3986, 0.7612], ["O", 0.6763, 0.8734, 0.6269], ["Si", 0.0347, 0.6081, 0.6646], ["O", 0.8243, 0.0514, 0.8384], ["O", 0.8144, 0.9971, 0.9176], ["O", 0.6521, 0.8666, 0.719]]}, "structure_after_r2scan": {"lattice_angstrom": [[9.228, 5.328, 0.0], [-9.228, 5.328, 0.0], [0.0, 0.0, 46.311]], "sites_fractional": [["Si", 0.9972, 0.5054, 0.5959], ["Si", 0.1627, 0.835, 0.5913], ["Si", 0.9962, 0.0009, 0.5896], ["Si", 0.1699, 0.3348, 0.5913], ["Si", 0.3336, 0.669, 0.5911], ["Si", 0.3242, 0.1611, 0.5907], ["Si", 0.4985, 0.5023, 0.59], ["Si", 0.666, 0.8391, 0.5917], ["Si", 0.5019, 0.0009, 0.5926], ["Si", 0.6529, 0.3293, 0.5926], ["Si", 0.8275, 0.6703, 0.5919], ["Si", 0.8322, 0.1697, 0.5916], ["C", 0.1631, 0.6672, 0.5798], ["C", 0.3338, 0.9989, 0.5785], ["C", 0.1631, 0.1671, 0.5767], ["C", 0.3325, 0.5027, 0.5775], ["C", 0.4987, 0.8351, 0.5778], ["C", 0.4916, 0.3312, 0.5775], ["C", 0.6641, 0.6711, 0.5779], ["C", 0.832, 0.0034, 0.5774], ["C", 0.6647, 0.1699, 0.5785], ["C", 0.8276, 0.4993, 0.581], ["C", 0.9959, 0.8324, 0.5773], ["C", 0.0007, 0.339, 0.5808], ["Si", 0.1654, 0.6664, 0.5381], ["Si", 0.3341, 0.9996, 0.5375], ["Si", 0.1663, 0.167, 0.5368], ["Si", 0.3334, 0.5004, 0.5371], ["Si", 0.4999, 0.8337, 0.5374], ["Si", 0.4981, 0.3323, 0.5371], ["Si", 0.6663, 0.6681, 0.5373], ["Si", 0.8331, 0.0004, 0.5371], ["Si", 0.666, 0.1673, 0.5377], ["Si", 0.8325, 0.4995, 0.5386], ["Si", 0.999, 0.8326, 0.5371], ["Si", 0.0001, 0.3348, 0.5384], ["C", 0.1667, 0.5, 0.5239], ["C", 0.3333, 0.8333, 0.5239], ["C", 0.1667, 1.0, 0.5239], ["C", 0.3333, 0.3333, 0.5239], ["C", 0.5, 0.6667, 0.5239], ["C", 0.5, 0.1667, 0.5239], ["C", 0.6667, 0.5, 0.5239], ["C", 0.8333, 0.8333, 0.5239], ["C", 0.6667, 1.0, 0.5239], ["C", 0.8333, 0.3333, 0.5239], ["C", 0.0, 0.6667, 0.5239], ["C", 0.0, 0.1667, 0.5239], ["Si", 0.1667, 0.5, 0.483], ["Si", 0.3333, 0.8333, 0.483], ["Si", 0.1667, 1.0, 0.483], ["Si", 0.3333, 0.3333, 0.483], ["Si", 0.5, 0.6667, 0.483], ["Si", 0.5, 0.1667, 0.483], ["Si", 0.6667, 0.5, 0.483], ["Si", 0.8333, 0.8333, 0.483], ["Si", 0.6667, 1.0, 0.483], ["Si", 0.8333, 0.3333, 0.483], ["Si", 0.0, 0.6667, 0.483], ["Si", 0.0, 0.1667, 0.483], ["C", 0.1667, 0.6667, 0.4694], ["C", 0.3333, 0.0, 0.4694], ["C", 0.1667, 0.1667, 0.4694], ["C", 0.3333, 0.5, 0.4694], ["C", 0.5, 0.8333, 0.4694], ["C", 0.5, 0.3333, 0.4694], ["C", 0.6667, 0.6667, 0.4694], ["C", 0.8333, 0.0, 0.4694], ["C", 0.6667, 0.1667, 0.4694], ["C", 0.8333, 0.5, 0.4694], ["C", 0.0, 0.8333, 0.4694], ["C", 0.0, 0.3333, 0.4694], ["Si", 0.1667, 0.6667, 0.4286], ["Si", 0.3333, 0.0, 0.4286], ["Si", 0.1667, 0.1667, 0.4286], ["Si", 0.3333, 0.5, 0.4286], ["Si", 0.5, 0.8333, 0.4286], ["Si", 0.5, 0.3333, 0.4286], ["Si", 0.6667, 0.6667, 0.4286], ["Si", 0.8333, 0.0, 0.4286], ["Si", 0.6667, 0.1667, 0.4286], ["Si", 0.8333, 0.5, 0.4286], ["Si", 0.0, 0.8333, 0.4286], ["Si", 0.0, 0.3333, 0.4286], ["C", 1.0, 0.5, 0.4152], ["C", 0.1667, 0.8333, 0.4152], ["C", 0.0, 0.0, 0.4152], ["C", 0.1667, 0.3333, 0.4152], ["C", 0.3333, 0.6667, 0.4152], ["C", 0.3333, 0.1667, 0.4152], ["C", 0.5, 0.5, 0.4152], ["C", 0.6667, 0.8333, 0.4152], ["C", 0.5, 1.0, 0.4152], ["C", 0.6667, 0.3333, 0.4152], ["C", 0.8333, 0.6667, 0.4152], ["C", 0.8333, 0.1667, 0.4152], ["Si", 1.0, 0.5, 0.3743], ["Si", 0.1667, 0.8333, 0.3743], ["Si", 0.0, 0.0, 0.3743], ["Si", 0.1667, 0.3333, 0.3743], ["Si", 0.3333, 0.6667, 0.3743], ["Si", 0.3333, 0.1667, 0.3743], ["Si", 0.5, 0.5, 0.3743], ["Si", 0.6667, 0.8333, 0.3743], ["Si", 0.5, 1.0, 0.3743], ["Si", 0.6667, 0.3333, 0.3743], ["Si", 0.8333, 0.6667, 0.3743], ["Si", 0.8333, 0.1667, 0.3743], ["C", 0.1667, 0.6667, 0.3607], ["C", 0.3333, 0.0, 0.3607], ["C", 0.1667, 0.1667, 0.3607], ["C", 0.3333, 0.5, 0.3607], ["C", 0.5, 0.8333, 0.3607], ["C", 0.5, 0.3333, 0.3607], ["C", 0.6667, 0.6667, 0.3607], ["C", 0.8333, 0.0, 0.3607], ["C", 0.6667, 0.1667, 0.3607], ["C", 0.8333, 0.5, 0.3607], ["C", 0.0, 0.8333, 0.3607], ["C", 0.0, 0.3333, 0.3607], ["H", 0.1667, 0.6667, 0.3375], ["H", 0.3333, 0.0, 0.3375], ["H", 0.1667, 0.1667, 0.3375], ["H", 0.3333, 0.5, 0.3375], ["H", 0.5, 0.8333, 0.3375], ["H", 0.5, 0.3333, 0.3375], ["H", 0.6667, 0.6667, 0.3375], ["H", 0.8333, 0.0, 0.3375], ["H", 0.6667, 0.1667, 0.3375], ["H", 0.8333, 0.5, 0.3375], ["H", 0.0, 0.8333, 0.3375], ["H", 0.0, 0.3333, 0.3375], ["Si", 0.0081, 0.4949, 0.997], ["Si", 0.1657, 0.836, 0.9983], ["Si", 0.0032, 0.9991, 0.0006], ["Si", 0.1707, 0.3323, 0.0005], ["Si", 0.3375, 0.6674, 0.0008], ["Si", 0.3387, 0.1711, 0.0011], ["Si", 0.5111, 0.5017, 0.9992], ["Si", 0.6653, 0.8323, 0.0012], ["Si", 0.5005, 0.9968, 0.0012], ["Si", 0.6691, 0.3268, 0.0007], ["Si", 0.8355, 0.6647, 0.0005], ["Si", 0.8335, 0.1609, 0.0002], ["C", 0.1677, 0.6671, 0.0114], ["C", 0.334, 0.0001, 0.0129], ["C", 0.1694, 0.1665, 0.014], ["C", 0.3396, 0.5, 0.0126], ["C", 0.5004, 0.8321, 0.0156], ["C", 0.5062, 0.3349, 0.014], ["C", 0.6707, 0.668, 0.0139], ["C", 0.8355, 0.9971, 0.0135], ["C", 0.6682, 0.1622, 0.0142], ["C", 0.8392, 0.4969, 0.0118], ["C", 0.001, 0.8315, 0.0137], ["C", 0.0016, 0.3301, 0.0131], ["Si", 0.1661, 0.6668, 0.0535], ["Si", 0.333, 0.9996, 0.0541], ["Si", 0.1669, 0.1667, 0.0545], ["Si", 0.3351, 0.5001, 0.054], ["Si", 0.4999, 0.8331, 0.0552], ["Si", 0.5012, 0.334, 0.0545], ["Si", 0.6671, 0.6669, 0.0544], ["Si", 0.8336, 0.9993, 0.0544], ["Si", 0.6668, 0.1656, 0.0546], ["Si", 0.8351, 0.4993, 0.0536], ["Si", 0.0, 0.8328, 0.0543], ["Si", 0.9998, 0.3329, 0.054], ["C", 0.1667, 0.5, 0.0678], ["C", 0.3333, 0.8333, 0.0678], ["C", 0.1667, 1.0, 0.0678], ["C", 0.3333, 0.3333, 0.0678], ["C", 0.5, 0.6667, 0.0678], ["C", 0.5, 0.1667, 0.0678], ["C", 0.6667, 0.5, 0.0678], ["C", 0.8333, 0.8333, 0.0678], ["C", 0.6667, 1.0, 0.0678], ["C", 0.8333, 0.3333, 0.0678], ["C", 0.0, 0.6667, 0.0678], ["C", 0.0, 0.1667, 0.0678], ["Si", 0.1667, 0.5, 0.1087], ["Si", 0.3333, 0.8333, 0.1087], ["Si", 0.1667, 1.0, 0.1087], ["Si", 0.3333, 0.3333, 0.1087], ["Si", 0.5, 0.6667, 0.1087], ["Si", 0.5, 0.1667, 0.1087], ["Si", 0.6667, 0.5, 0.1087], ["Si", 0.8333, 0.8333, 0.1087], ["Si", 0.6667, 1.0, 0.1087], ["Si", 0.8333, 0.3333, 0.1087], ["Si", 0.0, 0.6667, 0.1087], ["Si", 0.0, 0.1667, 0.1087], ["C", 0.1667, 0.6667, 0.1224], ["C", 0.3333, 0.0, 0.1224], ["C", 0.1667, 0.1667, 0.1224], ["C", 0.3333, 0.5, 0.1224], ["C", 0.5, 0.8333, 0.1224], ["C", 0.5, 0.3333, 0.1224], ["C", 0.6667, 0.6667, 0.1224], ["C", 0.8333, 0.0, 0.1224], ["C", 0.6667, 0.1667, 0.1224], ["C", 0.8333, 0.5, 0.1224], ["C", 0.0, 0.8333, 0.1224], ["C", 0.0, 0.3333, 0.1224], ["Si", 0.1667, 0.6667, 0.1631], ["Si", 0.3333, 0.0, 0.1631], ["Si", 0.1667, 0.1667, 0.1631], ["Si", 0.3333, 0.5, 0.1631], ["Si", 0.5, 0.8333, 0.1631], ["Si", 0.5, 0.3333, 0.1631], ["Si", 0.6667, 0.6667, 0.1631], ["Si", 0.8333, 0.0, 0.1631], ["Si", 0.6667, 0.1667, 0.1631], ["Si", 0.8333, 0.5, 0.1631], ["Si", 0.0, 0.8333, 0.1631], ["Si", 0.0, 0.3333, 0.1631], ["C", 1.0, 0.5, 0.1766], ["C", 0.1667, 0.8333, 0.1766], ["C", 0.0, 0.0, 0.1766], ["C", 0.1667, 0.3333, 0.1766], ["C", 0.3333, 0.6667, 0.1766], ["C", 0.3333, 0.1667, 0.1766], ["C", 0.5, 0.5, 0.1766], ["C", 0.6667, 0.8333, 0.1766], ["C", 0.5, 1.0, 0.1766], ["C", 0.6667, 0.3333, 0.1766], ["C", 0.8333, 0.6667, 0.1766], ["C", 0.8333, 0.1667, 0.1766], ["Si", 1.0, 0.5, 0.2175], ["Si", 0.1667, 0.8333, 0.2175], ["Si", 0.0, 0.0, 0.2175], ["Si", 0.1667, 0.3333, 0.2175], ["Si", 0.3333, 0.6667, 0.2175], ["Si", 0.3333, 0.1667, 0.2175], ["Si", 0.5, 0.5, 0.2175], ["Si", 0.6667, 0.8333, 0.2175], ["Si", 0.5, 1.0, 0.2175], ["Si", 0.6667, 0.3333, 0.2175], ["Si", 0.8333, 0.6667, 0.2175], ["Si", 0.8333, 0.1667, 0.2175], ["C", 0.1667, 0.6667, 0.2311], ["C", 0.3333, 0.0, 0.2311], ["C", 0.1667, 0.1667, 0.2311], ["C", 0.3333, 0.5, 0.2311], ["C", 0.5, 0.8333, 0.2311], ["C", 0.5, 0.3333, 0.2311], ["C", 0.6667, 0.6667, 0.2311], ["C", 0.8333, 0.0, 0.2311], ["C", 0.6667, 0.1667, 0.2311], ["C", 0.8333, 0.5, 0.2311], ["C", 0.0, 0.8333, 0.2311], ["C", 0.0, 0.3333, 0.2311], ["H", 0.1667, 0.6667, 0.2542], ["H", 0.3333, 0.0, 0.2542], ["H", 0.1667, 0.1667, 0.2542], ["H", 0.3333, 0.5, 0.2542], ["H", 0.5, 0.8333, 0.2542], ["H", 0.5, 0.3333, 0.2542], ["H", 0.6667, 0.6667, 0.2542], ["H", 0.8333, 0.0, 0.2542], ["H", 0.6667, 0.1667, 0.2542], ["H", 0.8333, 0.5, 0.2542], ["H", 0.0, 0.8333, 0.2542], ["H", 0.0, 0.3333, 0.2542], ["O", 0.3477, 0.1911, 0.9666], ["Si", 0.4944, 0.831, 0.9527], ["O", 0.2218, 0.9432, 0.7521], ["O", 0.2049, 0.7009, 0.6691], ["O", 0.2918, 0.129, 0.6257], ["O", 0.7652, 0.6288, 0.7868], ["O", 0.0718, 0.2141, 0.7693], ["O", 0.6377, 0.8317, 0.9661], ["O", 0.5993, 0.0765, 0.8252], ["O", 0.6772, 0.757, 0.8226], ["O", 0.0939, 0.0084, 0.7958], ["O", 0.3672, 0.3503, 0.921], ["Si", 0.9975, 0.4503, 0.8149], ["Si", 0.6544, 0.292, 0.9314], ["O", 0.9652, 0.845, 0.919], ["O", 0.8226, 0.8404, 0.8731], ["O", 0.227, 0.4887, 0.9162], ["O", 0.7336, 0.2076, 0.9188], ["Si", 0.1442, 0.9908, 0.6391], ["Si", 0.4593, 0.9593, 0.8059], ["O", 0.2822, 0.4492, 0.7487], ["Si", 0.3268, 0.6606, 0.6602], ["O", 0.6042, 0.3113, 0.6272], ["Si", 0.7578, 0.0171, 0.7075], ["O", 0.825, 0.1435, 0.9654], ["O", 0.9478, 0.6885, 0.6714], ["Si", 0.4629, 0.7568, 0.8878], ["Si", 0.1778, 0.1795, 0.7884], ["Si", 0.5381, 0.3944, 0.6466], ["O", 0.9991, 0.3838, 0.7388], ["O", 0.9152, 0.0304, 0.7056], ["O", 0.8812, 0.4795, 0.7989], ["Si", 0.9109, 0.4563, 0.7237], ["O", 0.9766, 0.4854, 0.6913], ["O", 0.3432, 0.6712, 0.6258], ["O", 0.8959, 0.2999, 0.8324], ["O", 0.798, 0.1427, 0.7864], ["O", 0.3139, 0.7247, 0.8722], ["O", 0.8127, 0.6813, 0.6266], ["Si", 0.7755, 0.1393, 0.8211], ["O", 0.8292, 0.6598, 0.9652], ["O", 0.5432, 0.423, 0.7459], ["O", 0.1163, 0.9874, 0.6732], ["O", 0.5929, 0.8604, 0.8666], ["Si", 0.7898, 0.6551, 0.661], ["O", 0.7361, 0.3669, 0.7179], ["O", 0.5256, 0.9672, 0.7735], ["O", 0.2069, 0.0592, 0.9223], ["O", 0.2763, 0.4995, 0.671], ["O", 0.1081, 0.4522, 0.7906], ["Si", 0.3527, 0.2011, 0.932], ["Si", 0.1739, 0.9189, 0.7862], ["O", 0.1748, 0.3395, 0.9654], ["Si", 0.2784, 0.6657, 0.8392], ["O", 0.1832, 0.1262, 0.7204], ["O", 0.5245, 0.6186, 0.7748], ["Si", 0.3368, 0.4477, 0.8989], ["Si", 0.7282, 0.8684, 0.8492], ["O", 0.7054, 0.0365, 0.6755], ["O", 0.9989, 0.5232, 0.632], ["O", 0.0082, 0.9983, 0.6248], ["Si", 0.2487, 0.3483, 0.6586], ["Si", 0.9053, 0.6143, 0.7794], ["O", 0.3156, 0.2059, 0.7686], ["Si", 0.5867, 0.7276, 0.6959], ["O", 0.6658, 0.3034, 0.9662], ["Si", 0.6219, 0.6171, 0.8019], ["O", 0.51, 0.5001, 0.6251], ["Si", 0.6729, 0.1132, 0.7633], ["Si", 0.6779, 0.0121, 0.6413], ["O", 0.467, 0.6077, 0.8911], ["Si", 0.0763, 0.0876, 0.6938], ["Si", 0.0861, 0.9349, 0.9429], ["O", 0.497, 0.584, 0.7145], ["O", 0.0141, 0.9997, 0.9654], ["O", 0.8157, 0.1543, 0.6267], ["O", 0.7055, 0.4609, 0.9233], ["O", 0.4904, 0.1934, 0.9204], ["O", 0.3872, 0.3237, 0.6648], ["O", 0.4853, 0.8358, 0.9185], ["O", 0.482, 0.7581, 0.6751], ["O", 0.5292, 0.0033, 0.6281], ["O", 0.1509, 0.8523, 0.9628], ["Si", 0.1092, 0.4034, 0.9417], ["O", 0.2388, 0.2806, 0.8162], ["O", 0.3309, 0.552, 0.8323], ["Si", 0.2954, 0.1078, 0.74], ["O", 0.3544, 0.6855, 0.9655], ["O", 0.3804, 0.7957, 0.8176], ["O", 0.1516, 0.8511, 0.6267], ["O", 0.6701, 0.4886, 0.6682], ["O", 0.4499, 0.1678, 0.7239], ["O", 0.0562, 0.7513, 0.7902], ["Si", 0.8241, 0.8501, 0.908], ["Si", 0.6917, 0.5812, 0.9431], ["O", 0.1035, 0.5829, 0.8361], ["O", 0.7247, 0.7439, 0.6774], ["O", 0.323, 0.9874, 0.8049], ["O", 0.1945, 0.3354, 0.6257], ["O", 0.0349, 0.4807, 0.9613], ["O", 0.9955, 0.268, 0.9224], ["O", 0.9272, 0.5861, 0.7454], ["O", 0.5475, 0.5117, 0.9642], ["O", 0.7352, 0.1139, 0.7314], ["O", 0.6363, 0.2443, 0.7658], ["Si", 0.3548, 0.4162, 0.835], ["O", 0.1114, 0.2294, 0.6759], ["Si", 0.8351, 0.1438, 0.9306], ["Si", 0.4578, 0.5151, 0.7466], ["Si", 0.5929, 0.3073, 0.7379], ["O", 0.4958, 0.9742, 0.9658], ["O", 0.6942, 0.7027, 0.922], ["O", 0.5189, 0.4741, 0.8221], ["O", 0.3109, 0.3617, 0.8684], ["Si", 0.1156, 0.3783, 0.7606], ["O", 0.675, 0.8691, 0.6268], ["Si", 0.0311, 0.5986, 0.6647], ["O", 0.8186, 0.0307, 0.8366], ["O", 0.8098, 0.9918, 0.9173], ["O", 0.6523, 0.8558, 0.7192]]}, "definitions": "The barrier for holes is the channel's valence edge less the insulator's, and that for electrons is the insulator's conduction edge less the channel's. By our own rule, the glass's valence edge passes over one filled level for every 20 anions, which in oxides usually puts it 0.2 to 0.7 eV under the highest, and with nitrogen can put it further. Its conduction edge passes over up to as many empty levels that are spread over fewer than ten atoms.", "notes_on_the_results": {"known_limit": "Against 12 measured cases on GaN and SiC, ten of this method's conduction edges were within about 0.8 eV, as often high as low. MgO's was about 3 eV too low, and that of an oxide of Al and Ti 1.5 eV too high. So a change in the barrier for electrons between insulators was no better than predicting none. "}, "run_times": ["r²SCAN and HSE06 on the channel's crystal (8 atoms): 8 s on 16 vCPUs (Intel Xeon).", "melt, quench and vibrations of the glass with PET-MAD, 6 runs (117 atoms): 2,438 to 2,602 s each on 4 vCPUs (AMD EPYC).", "r²SCAN relaxation of the glass in the DFT code, 6 runs (117 atoms): 114 to 294 s each on 16 vCPUs (AMD EPYC, Intel Xeon).", "levels of the glass in the DFT code, once with HSE06 and twice with dielectric-dependent PBE0, 6 runs (117 atoms): 205 to 374 s each on 16 vCPUs (AMD EPYC, Intel Xeon).", "melt and quench of the insulator on the channel with PET-MAD, 10 runs (288 atoms): 740 to 2,058 s each on 16 vCPUs (AMD EPYC, Intel Xeon).", "r²SCAN relaxation of the stack in the DFT code, 10 runs (384 atoms): 130 to 495 s each on 16 vCPUs (AMD EPYC, Intel Xeon)."]}